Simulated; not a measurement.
{"formula": "Ta2CoNi6", "space_group": "C2/m", "property": "plasma frequency and Fermi velocity", "method": {"name": "r²SCAN", "program": "The DFT code and BoltzTraP2 26.3.1", "known_error": "In our tests on 28 metals, its plasma frequencies missed the measured ones by 13% in the median and were mostly too high, most of all in the magnets Fe and FeSn, at 1.7 and 2.6 times the measured."}, "notes": ["BoltzTraP2 interpolated the bands from 787 irreducible k-points. The sums over the Fermi surface are at 300 K, without spin–orbit coupling. The plasma frequency is Drude's, unscreened. All electrons are taken to have one mean free path λ, which isn't calculated. Correlations that make electrons heavier are left out.", "These are the figures of the magnetic order that is given, and can change much with that order.", "The remaining notes are on the crystal's structure and ground state.", "r²SCAN puts the magnetic metals Cr, Fe and Co too low in energy beside many of their compounds, so one that has been made can seem unstable, most of all where that element is among its competing phases.", "r²SCAN can give a metal moments that are too large, or that the real one lacks, and can choose the wrong order."], "values": {"plasma_frequency_eV": 2.53, "rms_fermi_velocity_1e5_m_per_s": 1.99, "resistivity_times_mean_free_path_1e-16_ohm_m2": 17.4, "lowest_plasma_frequency_eV": 1.82, "highest_plasma_frequency_eV": 2.98, "resistivity_times_mean_free_path_along_best_axis_1e-16_ohm_m2": 13.9, "resistivity_times_mean_free_path_along_worst_axis_1e-16_ohm_m2": 27.9}, "structure": {"cell": {"a": 10.952, "b": 3.547, "c": 5.843, "beta": 109.1}, "sites": [["Ta", "4i", 0.439, 0, 0.6833], ["Co", "2a", 0, 0, 0], ["Ni", "4i", 0.1097, 0, 0.671], ["Ni", "4i", 0.2258, 0, 0.3283], ["Ni", "4i", 0.3289, 0, 0.9981]], "relaxed_in": "r²SCAN", "starting_structure": "a calculated one from the Alexandria database"}, "ground_state": {"method": "r²SCAN", "program": "dft", "energy_above_hull_meV_per_atom": 132, "magnetic_order": "antiferromagnetic"}, "notes_on_the_results": {"notes": ["The plasma frequency is 2.98 eV along b, 2.64 at 14° from a and 1.82 at 14° from the normal to the ab plane, with a root mean square of 2.53. On their own k-mesh, these sums have 0.73 states per eV and atom at the Fermi level.", "The resistivity times λ is 13.9 × 10⁻¹⁶ Ω m² along b, 15.4 at 19° from a and 27.9 at 19° from the normal to the ab plane, with a harmonic mean of 17.4."]}, "run_times": {"this_property": ["r²SCAN single point with band energies, 10 runs (18 atoms, 450 k-points, spin-polarised): from 51 s (bands at 160 k-points) to 3.1 min (bands at 263 k-points) on 16 vCPUs, summing to 19 min.", "BoltzTraP2, band interpolation and Boltzmann transport, 3 runs (18 atoms, 24 bands): from 6 s (295 irreducible k-points) to 7 s (787 irreducible k-points) on 4 vCPUs (AMD EPYC), summing to 20 s.", "Together these used 5.0 vCPU-hours."]}}